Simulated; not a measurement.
{"formula": "Ba4OBr6", "space_group": "P6_3mc", "property": "Bader charges", "method": {"name": "r²SCAN+rVV10, with Bader's analysis of the density", "program": "our DFT code", "known_error": "In our tests on over 100 crystals, our DFT code's and VASP's mean charges of an element differed by 0.01 e in the median, and by about 0.3 e at most, in perchlorates, where our DFT code's match a calculation with all the electrons."}, "notes": ["A Bader charge is not an oxidation state: in a salt it's usually smaller, and in an alloy it also counts how the atoms share the space.", "Our own script averages the atoms' charges, and gives any maximum of the density on a bond between two like atoms of a non-metal or metalloid to those atoms.", "The remaining notes are on the crystal's structure and ground state.", "The gap of a halide in r²SCAN+rVV10 is typically 25 to 35% too narrow, by our tests."], "structure": {"cell": {"a": 10.326, "c": 7.861}, "sites": [["Ba", "2b", "1/3", "2/3", 0], ["Ba", "6c", 0.1989, 0.8011, 0.4179], ["O", "2b", "1/3", "2/3", 0.3189], ["Br", "6c", 0.1413, 0.8587, 0.0228], ["Br", "6c", 0.4703, 0.5297, 0.7106]], "relaxed_in": "r²SCAN+rVV10", "starting_structure": "a calculated one from the Materials Project"}, "values": {"mean_charges_e": {"Ba": 1.55, "O": -1.44, "Br": -0.79}, "mean_basin_volumes_Å3": {"Ba": 26.8, "O": 17.0, "Br": 38.9}}, "ground_state": {"method": "r²SCAN+rVV10", "program": "our DFT code", "energy_above_hull_meV_per_atom": 0, "magnetic_order": "none"}, "run_times": {"this_property": ["Our DFT code, r²SCAN+rVV10 single point with Bader charges (22 atoms, 80 k-points): 22 s on 16 vCPUs (AMD EPYC)."]}}